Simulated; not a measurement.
{"material": "amorphous Hf₆₃Si₃₁Sr₆ oxynitride with 33% N", "family": "amorphous high-κ oxides", "design": {"base": "Hf", "second": "Si", "second_percent": 31, "third": "Sr", "third_percent": 6, "fourth": null, "fourth_percent": 0, "nitrogen": 33}, "nominal_atomic_percent": {"Hf": 23.64, "N": 20.62, "O": 41.86, "Si": 11.63, "Sr": 2.25}, "method": "One cell of this glass, which learned potentials quenched from the melt and DFT then relaxed. One cell's values scatter about the glass's. Springs kept the hot anions from pairing. So fast a quench leaves more disorder than a real glass has, and the composition may really crystallise or unmix. VASP then calculated the cells in r²SCAN+rVV10 at one k-point, without spin. A cell counts as relaxed if no force is over 0.15 eV/Å. A learned potential proposes how the ions follow a strain or a field, and directions in which it slides are pinned. That can leave one cell's modulus a fifth too high. The moduli are Voigt's averages, an upper bound. Neighbours are counted within 1.32 times the cation's usual distance to its three nearest anions, and their means are over the cations. The mean bond length averages each kind of bond's median. The formation energy is from the elements' crystals and molecules, whose runs had their own cutoff and k-meshes, with no correction. The electrons' responses are plain r²SCAN's. The spectrum is of independent electrons on a finer mesh, with the empty bands raised by HSE06's shift. Tauc's line is fitted where α is 30,000 to 200,000 per cm, and no gap is given where it ends well below the cells' lowest transitions. The index is at 633 nm, from ε∞ in a finite field, with that spectrum's dispersion.", "check_against_measurements": {"summary": "Against measurements on dense films and bulk glasses of oxides and oxynitrides, this method's mean error, and its root-mean-square error in a change, were: density 1% low and 5% (45 cases); Young's modulus 18% low and 21% (29 cases); index 1% high and 3% (34 cases); dielectric constant κ 3% low and 37% (76 cases); Tauc gap 13% low and 23% (31 cases, and 1 with no value). Over amorphous materials of all sorts, they were 1% high and 2% for 50 bond lengths, and 1% high and 13% for 53 coordination numbers. No formation energy or thermal conductivity was compared.", "properties": {"density": {"bar": "met", "least_change_taken_as_resolved": "12%"}, "Young's modulus": {"bar": "missed, with an error in a change of 21% (23% among films), against a bar of 11% and 64% for predicting no change", "least_change_taken_as_resolved": "26%"}, "refractive index": {"bar": "missed, with an error in a change of 4.1% among films, against a bar of 3.5% and 19% for predicting no change", "least_change_taken_as_resolved": "7%"}, "dielectric constant κ": {"bar": "missed, with an error in a change of 37% (45% among films), against a bar of 15% and 90% for predicting no change", "least_change_taken_as_resolved": "57%"}, "Tauc gap": {"bar": "missed, with an error in a change of 23%, against a bar of 9% and 39% for predicting no change", "least_change_taken_as_resolved": "26%"}, "mean bond length": {"bar": "missed, with an error in a change of 2.7% among films, against a bar of 2% and 22% for predicting no change", "least_change_taken_as_resolved": "4%"}, "mean coordination number": {"bar": "missed, with an error in a change of 13% (15% among films), against a bar of 10% and 69% for predicting no change", "least_change_taken_as_resolved": "17%"}}}, "atoms_in_the_cell": {"Hf": 23, "N": 20, "O": 40, "Si": 11, "Sr": 2}, "density_g_per_cm3": 7.473, "youngs_modulus_gpa": 164.24, "mean_coordination": 5.472, "mean_bond_length_angstrom": 2.075, "formation_energy_ev_per_atom": -2.778, "static_dielectric_constant": 14.392, "refractive_index": 2.128, "tauc_gap_ev": 3.934, "bulk_modulus_gpa": 133.339, "shear_modulus_gpa": 63.427, "electronic_dielectric_constant": 4.34, "hse06_gap_between_levels_at_gamma_ev": 3.955, "failures": [], "structure_from_the_learned_potential": {"cubic_cell_side_angstrom": 10.708, "positions_angstrom": {"Hf": [[2.645, 0.211, 9.368], [6.66, 10.495, 5.129], [4.306, 4.851, 5.666], [2.705, 2.241, 1.966], [0.518, 5.339, 1.949], [5.528, 1.07, 0.126], [8.783, 0.708, 9.543], [8.28, 6.579, 3.03], [4.16, 6.904, 8.22], [5.49, 7.761, 5.062], [3.204, 3.536, 8.422], [6.273, 2.189, 7.239], [8.632, 2.875, 1.39], [5.564, 2.571, 3.319], [5.562, 4.103, 10.561], [0.679, 0.138, 0.978], [0.158, 3.458, 4.548], [0.293, 2.046, 7.589], [8.25, 10.584, 2.113], [3.587, 10.319, 3.225], [0.196, 8.764, 8.651], [5.746, 9.71, 8.011], [3.286, 1.527, 5.911]], "N": [[6.953, 1.961, 5.182], [2.857, 5.397, 7.193], [4.195, 8.455, 6.781], [2.357, 1.637, 7.898], [9.773, 5.128, 3.538], [0.271, 5.118, 5.975], [8.548, 0.041, 4.21], [4.76, 2.778, 1.383], [9.194, 7.339, 4.906], [0.993, 4.058, 8.499], [3.892, 1.62, 3.874], [9.621, 2.574, 9.106], [4.583, 10.443, 9.511], [7.01, 8.739, 6.178], [1.695, 0.503, 2.662], [7.182, 0.584, 8.273], [5.408, 9.474, 3.961], [9.489, 1.115, 0.926], [4.391, 3.093, 6.645], [2.07, 1.506, 0.151]], "O": [[1.913, 9.495, 7.768], [10.43, 0.221, 8.35], [0.777, 6.886, 8.187], [5.166, 4.315, 3.999], [2.293, 5.998, 1.454], [5.142, 5.131, 8.63], [3.299, 7.129, 9.997], [5.647, 6.069, 6.525], [7.163, 2.692, 0.018], [7.961, 6.471, 7.375], [9.704, 5.408, 9.703], [1.429, 9.545, 10.292], [8.163, 7.384, 10.581], [3.323, 4.43, 10.309], [1.018, 6.569, 3.773], [1.42, 3.655, 2.915], [8.056, 5.088, 1.244], [2.638, 10.318, 5.364], [9.286, 2.581, 3.481], [10.077, 9.437, 1.947], [6.56, 6.639, 3.806], [5.11, 0.426, 6.519], [1.75, 8.012, 5.59], [5.809, 7.885, 8.875], [9.538, 8.628, 7.224], [10.062, 6.963, 1.439], [10.58, 3.849, 0.654], [1.515, 2.49, 5.624], [4.993, 2.566, 9.254], [2.591, 8.529, 3.116], [7.14, 3.948, 7.322], [7.172, 5.232, 9.537], [4.984, 5.872, 0.83], [7.14, 10.508, 0.355], [4.523, 10.658, 1.522], [7.941, 8.427, 2.015], [3.698, 6.569, 4.523], [9.585, 9.281, 10.226], [9.722, 2.087, 5.844], [7.202, 1.679, 2.359]], "Si": [[8.344, 5.807, 10.468], [10.429, 3.934, 9.66], [10.39, 6.154, 4.795], [8.407, 7.765, 6.451], [6.751, 5.42, 7.84], [8.561, 1.688, 4.697], [9.251, 8.296, 0.852], [1.15, 5.471, 7.445], [2.705, 9.076, 6.423], [3.424, 5.897, 0.337], [2.362, 7.383, 4.183]], "Sr": [[5.634, 8.37, 0.572], [0.154, 9.717, 4.341]]}}, "structure_relaxed_by_dft": {"cubic_cell_side_angstrom": 10.698, "positions_angstrom": {"Hf": [[2.643, 0.193, 9.351], [6.654, 10.475, 5.135], [4.305, 4.834, 5.664], [2.703, 2.257, 1.955], [0.516, 5.326, 1.951], [5.526, 1.091, 0.13], [8.773, 0.691, 9.537], [8.274, 6.585, 3.025], [4.144, 6.888, 8.211], [5.48, 7.733, 5.031], [3.215, 3.537, 8.431], [6.273, 2.198, 7.242], [8.623, 2.879, 1.406], [5.572, 2.572, 3.337], [5.568, 4.111, 10.568], [0.68, 0.145, 0.975], [0.159, 3.44, 4.545], [0.308, 2.045, 7.578], [8.23, 10.574, 2.106], [3.578, 10.322, 3.222], [0.197, 8.762, 8.645], [5.749, 9.696, 8.004], [3.296, 1.529, 5.92]], "N": [[6.944, 1.979, 5.175], [2.857, 5.383, 7.192], [4.193, 8.441, 6.766], [2.359, 1.635, 7.888], [9.769, 5.115, 3.526], [0.267, 5.109, 5.974], [8.543, 0.042, 4.201], [4.766, 2.775, 1.382], [9.177, 7.337, 4.897], [0.994, 4.052, 8.498], [3.882, 1.632, 3.868], [9.616, 2.552, 9.103], [4.584, 10.426, 9.505], [6.986, 8.715, 6.164], [1.676, 0.526, 2.675], [7.185, 0.57, 8.237], [5.414, 9.462, 3.955], [9.481, 1.116, 0.938], [4.4, 3.09, 6.667], [2.08, 1.501, 0.146]], "O": [[1.91, 9.486, 7.759], [10.431, 0.221, 8.333], [0.783, 6.884, 8.185], [5.174, 4.326, 3.99], [2.3, 6.012, 1.488], [5.127, 5.117, 8.628], [3.295, 7.134, 9.996], [5.635, 6.07, 6.529], [7.158, 2.686, 0.016], [7.964, 6.473, 7.367], [9.69, 5.393, 9.69], [1.416, 9.528, 10.278], [8.148, 7.382, 10.568], [3.324, 4.436, 10.323], [1.007, 6.554, 3.765], [1.425, 3.653, 2.916], [8.035, 5.074, 1.236], [2.64, 10.312, 5.362], [9.252, 2.596, 3.473], [10.071, 9.42, 1.937], [6.552, 6.608, 3.788], [5.114, 0.433, 6.514], [1.737, 7.998, 5.585], [5.807, 7.86, 8.857], [9.53, 8.64, 7.208], [10.045, 6.941, 1.422], [10.569, 3.838, 0.652], [1.537, 2.528, 5.634], [4.997, 2.57, 9.262], [2.585, 8.531, 3.126], [7.144, 3.953, 7.307], [7.16, 5.236, 9.521], [4.988, 5.884, 0.84], [7.135, 10.505, 0.333], [4.512, 10.658, 1.522], [7.926, 8.423, 2.008], [3.686, 6.552, 4.52], [9.564, 9.275, 10.216], [9.742, 2.054, 5.819], [7.19, 1.666, 2.346]], "Si": [[8.333, 5.803, 10.453], [10.416, 3.917, 9.648], [10.365, 6.134, 4.794], [8.399, 7.768, 6.44], [6.746, 5.427, 7.829], [8.549, 1.688, 4.692], [9.244, 8.286, 0.851], [1.15, 5.463, 7.441], [2.699, 9.061, 6.413], [3.421, 5.907, 0.358], [2.349, 7.367, 4.173]], "Sr": [[5.624, 8.367, 0.558], [0.15, 9.689, 4.326]]}}, "run_times": ["melt and quench on the learned potential PET-MAD-S 1.6 (with VASP's single points, to correct its pressure), 6 runs (96 to 99 atoms): 5,902 to 8,012 s each on 4 vCPUs (AMD EPYC).", "r²SCAN+rVV10 relaxation in VASP, 6 runs (96 to 99 atoms): 249 to 1,085 s each on 16 vCPUs (AMD EPYC, Intel Xeon).", "r²SCAN response to a field in VASP, 4 runs (96 to 99 atoms): 845 to 1,856 s each on 16 vCPUs (AMD EPYC, Intel Xeon).", "r²SCAN+rVV10 force constants in VASP, 4 runs (96 to 99 atoms): 597 to 1,650 s each on 16 vCPUs (AMD EPYC).", "r²SCAN+rVV10 elastic constants in VASP, 6 runs (96 to 99 atoms): 692 to 1,904 s each on 16 vCPUs (AMD EPYC, Intel Xeon).", "HSE06 levels in VASP, 4 runs (96 to 99 atoms): 199 to 263 s each on 16 vCPUs (AMD EPYC, Intel Xeon).", "r²SCAN optical spectrum in VASP, 4 runs (96 to 99 atoms): 680 to 876 s each on 16 vCPUs (AMD EPYC, Intel Xeon)."]}